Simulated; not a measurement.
{"material": "amorphous C₅₁Si₃₂N₁₇ at 2.909 g/cm³", "family": "covalent amorphous films", "design": {"base": "C", "second": "Si", "second_percent": 32, "third": "N", "third_percent": 17, "fourth": null, "fourth_percent": 0, "packing": 100}, "nominal_atomic_percent": {"C": 51.0, "N": 17.0, "Si": 32.0}, "method": "One cell of this glass, which learned potentials quenched from the melt and DFT then relaxed. One cell's values scatter about the glass's. Springs hindered gas molecules from forming while it was hot, and where there is Si they also hinder any O from bonding to C or H. The density is an input. So fast a quench leaves far more dangling bonds than a real film has, and the composition may really crystallise or unmix. VASP then calculated the cells in r²SCAN+rVV10 at one k-point, without spin. A cell counts as relaxed if no force is over 0.15 eV/Å. A learned potential proposes how the ions follow a strain or a field, and directions in which it slides are pinned. That can leave one cell's modulus a fifth too high. The moduli are Voigt's averages, an upper bound. Neighbours are counted within 0.4 Å of the sum of their covalent radii but not across four-membered rings, and their means are over the atoms other than hydrogen. The mean bond length averages each kind of bond's median, and leaves out bonds to hydrogen. The formation energy is from the elements' crystals and molecules, whose runs had their own cutoff and k-meshes, with no correction. The electrons' responses are plain r²SCAN's. The spectrum is of independent electrons on a finer mesh, with the empty bands raised by HSE06's shift. The index is at 633 nm, from ε∞ in a finite field, with that spectrum's dispersion. A defect's absorption can pull a cell's index below √ε∞.", "check_against_measurements": {"summary": "Against measurements on deposited films, at their measured densities, this method's mean error, and its root-mean-square error in a change, were: Young's modulus 15% high and 31% (9 cases, and 4 with no value); index 31% high and 76% (10 cases, and 7 with no value); dielectric constant κ 4% low and 23% (13 cases, and 1 with no value). Over amorphous materials of all sorts, they were 1% high and 2% for 50 bond lengths, and 1% high and 13% for 53 coordination numbers. The index did no better than predicting no change. No formation energy or thermal conductivity was compared.", "properties": {"Young's modulus": {"bar": "missed, with an error in a change of 31%, against a bar of 22% and 143% for predicting no change", "least_change_taken_as_resolved": "37%"}, "dielectric constant κ": {"bar": "missed, with an error in a change of 23%, against a bar of 15% and 40% for predicting no change", "least_change_taken_as_resolved": "27%"}, "mean bond length": {"bar": "missed, with an error in a change of 2.7% among films, against a bar of 2% and 22% for predicting no change", "least_change_taken_as_resolved": "4%"}, "mean coordination number": {"bar": "missed, with an error in a change of 13% (15% among films), against a bar of 10% and 69% for predicting no change", "least_change_taken_as_resolved": "17%"}}, "failed": {"refractive index": "an error in a change of 76%, against a bar of 3.5% and 18% for predicting no change"}}, "atoms_in_the_cell": {"C": 53, "N": 18, "Si": 33}, "density_g_per_cm3": 2.909, "youngs_modulus_gpa": 309.411, "mean_coordination": 3.558, "mean_bond_length_angstrom": 1.735, "formation_energy_ev_per_atom": 0.006, "pressure_gpa": -0.843, "bulk_modulus_gpa": 179.989, "shear_modulus_gpa": 127.488, "failures": [], "structure_from_the_learned_potential": {"cubic_cell_side_angstrom": 10.12, "positions_angstrom": {"C": [[7.917, 6.287, 7.657], [0.666, 1.882, 0.735], [3.486, 5.418, 3.441], [4.764, 0.564, 7.957], [10.073, 7.303, 3.008], [0.484, 4.568, 7.535], [4.65, 2.606, 0.352], [9.388, 7.469, 4.333], [5.433, 10.052, 0.67], [8.001, 7.643, 4.532], [0.578, 0.52, 0.542], [1.549, 4.902, 2.076], [2.064, 4.344, 0.799], [4.843, 9.725, 5.158], [0.055, 2.322, 8.503], [2.37, 9.146, 1.749], [4.515, 5.605, 0.809], [4.63, 0.59, 1.932], [2.346, 5.836, 2.814], [1.11, 0.88, 2.878], [9.247, 2.994, 6.261], [7.909, 5.428, 8.629], [4.272, 2.086, 1.631], [6.554, 5.295, 3.382], [5.771, 3.294, 4.804], [0.948, 9.844, 1.708], [4.626, 2.533, 5.35], [4.189, 4.272, 3.104], [5.567, 4.151, 3.611], [4.673, 8.809, 0.031], [7.284, 9.284, 8.674], [7.896, 2.556, 6.043], [2.099, 3.379, 1.991], [1.14, 4.032, 9.793], [7.502, 8.423, 5.74], [7.081, 3.399, 5.27], [6.596, 4.161, 2.471], [9.96, 3.253, 7.486], [0.626, 0.005, 9.289], [0.576, 2.765, 9.725], [1.151, 4.933, 8.705], [9.921, 0.867, 8.24], [7.32, 1.235, 6.438], [3.502, 3.063, 2.563], [3.272, 0.017, 2.389], [9.93, 0.705, 3.652], [9.36, 4.324, 3.683], [10.049, 8.316, 7.222], [2.524, 0.588, 3.561], [0.444, 5.298, 6.281], [3.264, 5.064, 0.187], [9.719, 0.289, 4.942], [1.228, 2.173, 1.954]], "N": [[5.215, 4.436, 8.199], [5.081, 7.619, 7.443], [5.367, 6.903, 4.979], [3.615, 5.335, 6.238], [7.048, 2.177, 8.958], [5.531, 8.154, 2.625], [8.808, 5.074, 1.242], [8.345, 9.488, 1.519], [8.272, 2.11, 1.609], [3.036, 2.786, 7.802], [6.932, 7.274, 0.589], [2.618, 7.846, 4.666], [9.57, 7.529, 0.108], [7.114, 0.323, 3.673], [2.186, 0.177, 6.458], [2.19, 0.226, 9.177], [1.968, 3.194, 5.112], [2.048, 7.722, 9.316]], "Si": [[6.751, 3.949, 8.948], [0.442, 10.107, 6.587], [8.362, 0.775, 2.534], [2.975, 9.561, 5.051], [6.405, 7.053, 3.631], [3.876, 3.664, 9.094], [5.592, 1.364, 9.5], [7.935, 0.878, 8.166], [2.973, 0.978, 7.837], [8.307, 3.62, 2.207], [0.149, 6.996, 5.94], [8.172, 8.092, 7.42], [9.972, 5.482, 2.435], [2.557, 6.131, 8.996], [5.547, 9.789, 3.35], [3.104, 2.26, 4.199], [4.419, 5.962, 7.672], [0.446, 8.239, 8.998], [5.369, 8.972, 8.458], [3.24, 3.631, 6.265], [8.303, 6.285, 0.152], [7.899, 0.032, 5.171], [2.872, 8.991, 10.075], [7.91, 4.934, 4.697], [9.688, 8.484, 1.616], [7.14, 9.031, 0.443], [5.758, 4.267, 0.852], [5.662, 8.216, 5.924], [1.872, 7.573, 3.077], [0.289, 3.874, 5.109], [3.762, 6.415, 4.894], [5.394, 1.062, 6.265], [5.254, 7.294, 1.054]]}}, "structure_relaxed_by_dft": {"cubic_cell_side_angstrom": 10.12, "positions_angstrom": {"C": [[7.928, 6.124, 7.348], [0.68, 1.888, 0.711], [3.457, 5.508, 3.409], [4.756, 0.529, 7.96], [10.044, 7.336, 3.0], [0.526, 4.607, 7.539], [4.688, 2.563, 0.342], [9.371, 7.47, 4.345], [5.423, 9.988, 0.68], [7.999, 7.652, 4.534], [0.58, 0.518, 0.53], [1.519, 4.898, 2.086], [2.045, 4.341, 0.814], [4.833, 9.738, 5.149], [0.047, 2.352, 8.484], [2.351, 9.171, 1.738], [4.514, 5.283, 1.223], [4.657, 0.565, 1.968], [2.3, 5.863, 2.84], [1.111, 0.872, 2.876], [9.139, 3.139, 6.288], [7.934, 5.417, 8.502], [4.216, 2.04, 1.621], [6.593, 5.307, 3.388], [5.704, 3.332, 4.749], [0.926, 9.848, 1.698], [4.587, 2.562, 5.345], [4.255, 4.456, 2.767], [5.562, 4.204, 3.52], [4.658, 8.73, 0.056], [7.273, 9.214, 8.655], [7.824, 2.572, 6.045], [2.094, 3.393, 1.996], [1.144, 4.046, 9.8], [7.477, 8.454, 5.732], [7.005, 3.399, 5.259], [6.674, 4.138, 2.507], [9.935, 3.312, 7.491], [0.615, 0.008, 9.272], [0.564, 2.786, 9.715], [1.224, 4.93, 8.712], [9.913, 0.886, 8.232], [7.293, 1.233, 6.441], [3.494, 3.098, 2.547], [3.226, 0.096, 2.317], [9.925, 0.7, 3.641], [9.345, 4.395, 3.723], [10.04, 8.351, 7.212], [2.501, 0.604, 3.56], [0.512, 5.359, 6.294], [3.291, 5.006, 0.283], [9.722, 0.308, 4.941], [1.281, 2.139, 1.922]], "N": [[5.244, 4.463, 8.281], [5.057, 7.613, 7.433], [5.351, 6.898, 4.986], [3.625, 5.33, 6.263], [7.055, 2.108, 8.969], [5.544, 8.16, 2.664], [8.82, 5.07, 1.222], [8.32, 9.499, 1.49], [8.332, 2.139, 1.602], [3.076, 2.776, 7.828], [6.918, 7.213, 0.579], [2.583, 7.873, 4.708], [9.56, 7.521, 0.082], [7.132, 0.362, 3.669], [2.2, 0.208, 6.465], [2.177, 0.221, 9.184], [1.939, 3.217, 5.132], [2.044, 7.699, 9.299]], "Si": [[6.849, 3.91, 8.884], [0.451, 0.005, 6.592], [8.357, 0.789, 2.514], [2.967, 9.598, 5.05], [6.412, 7.05, 3.65], [3.907, 3.646, 9.132], [5.59, 1.302, 9.501], [7.932, 0.821, 8.153], [2.977, 0.978, 7.857], [8.366, 3.635, 2.256], [0.22, 7.046, 5.948], [8.161, 8.014, 7.377], [9.948, 5.516, 2.444], [2.631, 6.116, 9.069], [5.581, 9.813, 3.36], [3.081, 2.299, 4.18], [4.458, 5.95, 7.677], [0.443, 8.232, 8.976], [5.354, 8.936, 8.478], [3.22, 3.625, 6.28], [8.302, 6.239, 0.075], [7.902, 0.052, 5.172], [2.862, 8.975, 10.074], [7.905, 4.956, 4.886], [9.652, 8.478, 1.591], [7.12, 8.99, 0.423], [5.915, 4.104, 0.837], [5.639, 8.232, 5.914], [1.838, 7.615, 3.11], [0.274, 3.945, 5.13], [3.732, 6.424, 4.919], [5.373, 1.065, 6.255], [5.28, 7.216, 1.18]]}}, "run_times": ["melt and quenches on learned NEPs in LAMMPS, and an anneal on PET-MAD-S 1.6, 6 runs (96 to 104 atoms): 3,031 to 7,478 s each on 4 vCPUs (AMD EPYC, Intel Xeon).", "r²SCAN+rVV10 relaxation in VASP, 5 runs (96 to 104 atoms): 294 to 382 s each on 16 vCPUs (AMD EPYC, Intel Xeon).", "r²SCAN response to a field in VASP, 2 runs (96 to 104 atoms): 1,110 to 1,178 s each on 16 vCPUs (AMD EPYC, Intel Xeon).", "r²SCAN+rVV10 force constants in VASP, 2 runs (96 to 104 atoms): 561 to 647 s each on 16 vCPUs (AMD EPYC).", "r²SCAN+rVV10 elastic constants in VASP, 5 runs (96 to 104 atoms): 437 to 980 s each on 16 vCPUs (AMD EPYC, Intel Xeon).", "HSE06 levels in VASP, 3 runs (96 to 104 atoms): 82 to 200 s each on 16 vCPUs (AMD EPYC, Intel Xeon).", "r²SCAN optical spectrum in VASP, 3 runs (96 to 104 atoms): 276 to 413 s each on 16 vCPUs (AMD EPYC, Intel Xeon).", "r²SCAN response to a field in VASP, with no result: 51 s on 16 vCPUs (AMD EPYC)."]}